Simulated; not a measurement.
{"formula": "BiAs3S6", "space_group": "P2_1/m", "property": "phonon spectrum", "method": {"name": "harmonic phonons by finite displacements in r²SCAN+rVV10", "program": "Our DFT code for the forces and phonopy 4.13 for the interpolation, with our own scripts for the force constants and sums", "known_error": "In our tests of r²SCAN, 11 of 136 crystals with a measured structure had an imaginary mode, and in 7 crystals whose lowest mode was at 20i to 73i cm⁻¹, VASP's lay within 9 cm⁻¹ of it."}, "notes": ["The force constants are from frozen waves at 8 distinct wavevectors, on a superlattice that is at least 7 Å across.", "The LO–TO splitting is from Born charges and ε∞ found by perturbation theory in our DFT code with r²SCAN.", "The optical frequencies at Γ are without the shift of the longitudinal modes.", "The zone's boundary is listed only where a wave doubles the cell.", "The dispersion's lines are in the reciprocal axes of the conventional cell, and run from Γ up to the wave that doubles the primitive cell. A point with * is interpolated, which is least sure for the lowest branches, and can make a real mode imaginary. At ζ = 0 the longitudinal modes have their shift for that direction. On a superlattice under 10 Å across, a low mode with * can be off by half or more, as one was in our test of HfVGe.", "A negative frequency is an imaginary one.", "Wavevectors q are in the reciprocal axes of the conventional cell.", "The vibrations are calculated without spin–orbit coupling, which can shift them with such heavy atoms."], "caution": "Some of these results are doubtful; see the notes after them.", "values": {"has_imaginary_modes": true, "most_imaginary_frequency_cm-1": -53, "most_imaginary_at": "q = (0, 0, 1/2)", "highest_frequency_cm-1": 379, "optical_frequencies_at_gamma_cm-1": [-46, 26, 29, 33, 47, 50, 51, 54, 61, 63, 65, 68, 71, 79, 86, 92, 94, 99, 107, 108, 118, 120, 126, 128, 150, 161, 162, 163, 169, 184, 190, 200, 200, 203, 204, 209, 223, 229, 233, 236, 241, 241, 251, 261, 269, 270, 284, 286, 292, 302, 313, 316, 318, 336, 343, 355, 374], "highest_longitudinal_frequency_at_gamma_cm-1": 378, "frequencies_at_zone_boundary_cm-1": {"q = (0, 0, 1/2)": [-53, 16, 18, 24, 26, 34, 43, 44, 46, 50, 58, 59, 65, 65, 66, 67, 78, 91, 92, 92, 97, 105, 112, 112, 120, 126, 136, 155, 158, 162, 163, 184, 189, 190, 199, 202, 202, 206, 219, 223, 225, 233, 236, 241, 242, 257, 260, 264, 274, 285, 289, 294, 300, 313, 314, 323, 337, 344, 355, 377], "q = (1/2, 0, 0)": [-51, 7, 23, 24, 25, 34, 35, 40, 42, 52, 54, 56, 58, 67, 67, 71, 79, 86, 88, 94, 108, 109, 118, 120, 123, 124, 137, 151, 156, 162, 181, 183, 190, 193, 200, 201, 202, 206, 223, 224, 234, 236, 239, 241, 252, 259, 260, 268, 275, 288, 289, 294, 306, 309, 314, 321, 339, 343, 354, 374], "q = (1/2, 0, 1/2)": [-46, -14, 24, 30, 34, 34, 44, 47, 48, 52, 53, 55, 60, 65, 67, 67, 76, 81, 94, 94, 105, 109, 118, 118, 126, 130, 133, 152, 154, 157, 183, 188, 189, 199, 201, 202, 203, 203, 208, 223, 234, 236, 241, 242, 247, 248, 261, 269, 272, 283, 292, 295, 297, 313, 314, 320, 340, 342, 354, 379], "q = (1/2, 1/2, 1/2)": [-45, -45, 42, 42, 51, 51, 67, 67, 81, 81, 91, 91, 94, 94, 98, 98, 110, 110, 114, 114, 130, 130, 142, 142, 164, 164, 168, 168, 171, 171, 183, 183, 190, 190, 200, 200, 208, 208, 220, 220, 232, 232, 238, 238, 246, 246, 253, 253, 257, 257, 269, 269, 278, 278, 279, 279, 333, 333, 358, 358], "q = (1/2, 1/2, 0)": [-44, -44, 42, 42, 51, 51, 65, 65, 80, 80, 89, 89, 96, 96, 97, 97, 109, 109, 115, 115, 131, 131, 142, 142, 161, 161, 168, 168, 170, 170, 186, 186, 188, 188, 201, 201, 209, 209, 218, 218, 232, 232, 241, 241, 244, 244, 254, 254, 259, 259, 267, 267, 277, 277, 280, 280, 333, 333, 357, 357], "q = (0, 1/2, 0)": [-43, -43, 40, 40, 50, 50, 68, 68, 82, 82, 86, 86, 93, 93, 96, 96, 107, 107, 117, 117, 129, 129, 137, 137, 154, 154, 166, 166, 178, 178, 184, 184, 192, 192, 195, 195, 211, 211, 229, 229, 233, 233, 236, 236, 243, 243, 256, 256, 259, 259, 266, 266, 277, 277, 280, 280, 333, 333, 357, 357], "q = (0, 1/2, 1/2)": [-41, -41, 40, 40, 51, 51, 66, 66, 82, 82, 87, 87, 92, 92, 96, 96, 109, 109, 112, 112, 130, 130, 137, 137, 156, 156, 163, 163, 178, 178, 185, 185, 190, 190, 199, 199, 209, 209, 228, 228, 232, 232, 239, 239, 244, 244, 254, 254, 255, 255, 268, 268, 276, 276, 280, 280, 333, 333, 357, 357]}, "dispersion_cm-1": {"(ζ, 0, 0)": {"ζ = 0": [-46, 0, 0, 0, 27, 29, 33, 47, 50, 51, 57, 61, 63, 68, 69, 77, 79, 87, 94, 99, 107, 108, 112, 118, 120, 126, 134, 150, 161, 163, 166, 184, 190, 198, 200, 203, 204, 208, 223, 224, 233, 236, 241, 241, 251, 256, 261, 269, 275, 285, 292, 294, 306, 313, 316, 318, 340, 343, 355, 374], "ζ = 1/4*": [-49, 8, 22, 23, 28, 29, 33, 40, 45, 51, 55, 57, 65, 66, 67, 75, 80, 86, 91, 93, 107, 111, 115, 117, 120, 126, 136, 150, 155, 162, 180, 183, 189, 198, 200, 202, 202, 205, 223, 223, 234, 236, 240, 241, 252, 256, 262, 268, 275, 286, 291, 294, 306, 311, 314, 320, 339, 343, 355, 374], "ζ = 1/2": [-51, 7, 23, 24, 25, 34, 35, 40, 42, 52, 54, 56, 58, 67, 67, 71, 79, 86, 88, 94, 108, 109, 118, 120, 123, 124, 137, 151, 156, 162, 181, 183, 190, 193, 200, 201, 202, 206, 223, 224, 234, 236, 239, 241, 252, 259, 260, 268, 275, 288, 289, 294, 306, 309, 314, 321, 339, 343, 354, 374]}, "(0, ζ, 0)": {"ζ = 0": [-46, 0, 0, 0, 26, 33, 33, 47, 50, 54, 61, 61, 64, 65, 68, 71, 79, 87, 92, 94, 99, 108, 116, 120, 126, 128, 144, 161, 162, 163, 169, 184, 190, 199, 200, 203, 204, 209, 222, 229, 230, 236, 241, 241, 251, 261, 269, 270, 278, 284, 286, 292, 302, 313, 316, 317, 336, 343, 355, 374], "ζ = 1/4*": [-27, 22, 26, 32, 44, 54, 57, 60, 68, 74, 81, 83, 88, 88, 92, 100, 103, 105, 120, 121, 124, 136, 138, 149, 153, 156, 167, 168, 173, 184, 185, 191, 194, 200, 203, 203, 206, 209, 212, 218, 220, 226, 231, 238, 252, 256, 261, 261, 265, 270, 273, 276, 278, 283, 288, 294, 331, 336, 353, 365], "ζ = 1/2": [-43, -43, 40, 40, 50, 50, 68, 68, 82, 82, 86, 86, 93, 93, 96, 96, 107, 107, 117, 117, 129, 129, 137, 137, 154, 154, 166, 166, 178, 178, 184, 184, 192, 192, 195, 195, 211, 211, 229, 229, 233, 233, 236, 236, 243, 243, 256, 256, 259, 259, 266, 266, 277, 277, 280, 280, 333, 333, 357, 357]}, "(0, 0, ζ)": {"ζ = 0": [-46, 0, 0, 0, 29, 31, 33, 47, 50, 51, 54, 61, 63, 66, 68, 72, 79, 87, 93, 94, 99, 107, 108, 118, 120, 126, 133, 150, 161, 163, 163, 184, 188, 190, 200, 203, 204, 207, 217, 223, 229, 233, 236, 241, 241, 251, 261, 269, 271, 285, 290, 292, 302, 313, 316, 322, 338, 343, 355, 377], "ζ = 1/4*": [-49, 11, 11, 20, 27, 30, 37, 46, 47, 52, 55, 60, 64, 66, 68, 68, 81, 85, 91, 95, 98, 107, 109, 116, 120, 126, 134, 152, 161, 162, 164, 184, 189, 190, 199, 203, 203, 207, 218, 223, 227, 233, 236, 241, 242, 254, 261, 266, 273, 285, 290, 293, 301, 313, 315, 322, 337, 343, 355, 377], "ζ = 1/2": [-53, 16, 18, 24, 26, 34, 43, 44, 46, 50, 58, 59, 65, 65, 66, 67, 78, 91, 92, 92, 97, 105, 112, 112, 120, 126, 136, 155, 158, 162, 163, 184, 189, 190, 199, 202, 202, 206, 219, 223, 225, 233, 236, 241, 242, 257, 260, 264, 274, 285, 289, 294, 300, 313, 314, 323, 337, 344, 355, 377]}}, "density_of_states": {"bin_width_cm-1": 20, "percent_of_modes": [1, 4, 5, 7, 9, 6, 5, 5, 6, 8, 7, 7, 7, 8, 4, 2, 3, 2, 1], "percent_imaginary": 2.8}, "mean_frequency_cm-1": null, "zero_point_energy_meV_per_atom": null, "vibrational_entropy_J_per_K_mol_atoms": null, "isochoric_heat_capacity_J_per_K_mol_atoms": null}, "structure": {"cell": {"a": 11.305, "b": 3.684, "c": 11.521, "beta": 108.84}, "sites": [["Bi", "2e", 0.1751, 0.25, 0.0098], ["As", "2e", 0.3634, 0.25, 0.4468], ["As", "2e", 0.6052, 0.25, 0.1347], ["As", "2e", 0.9177, 0.25, 0.6611], ["S", "2e", 0.1402, 0.25, 0.4805], ["S", "2e", 0.2471, 0.25, 0.8016], ["S", "2e", 0.5612, 0.25, 0.4012], ["S", "2e", 0.603, 0.25, 0.9392], ["S", "2e", 0.7458, 0.25, 0.7227], ["S", "2e", 0.9775, 0.25, 0.1246]], "relaxed_in": "r²SCAN+rVV10", "starting_structure": "a calculated one from the Alexandria database"}, "ground_state": {"method": "r²SCAN+rVV10", "program": "our DFT code", "energy_above_hull_meV_per_atom": 59, "magnetic_order": "none"}, "notes_on_the_results": {"notes": ["There are imaginary modes at 8 of the 8 wavevectors that were calculated. The lowest calculated mode is 53i cm⁻¹ at q = (0, 0, 1/2). It has 57% of its kinetic energy on As and 42% on S, and moves the atoms mostly along b. So the crystal would distort at 0 K, unless zero-point motion prevents it. Heat can make such a structure stable, which harmonic phonons can't show.", "The sums over the modes don't count as values, since they need every mode to be real. With every imaginary mode, which is 2.8% of all, taken as a real one of the same size, the sums over the zone give a mean frequency of 175 cm⁻¹, a zero-point energy of 32.5 meV per atom, and at 298 K an entropy of 35.2 and a heat capacity of 23.2 J/(K·mol of atoms). The lowest gap in the spectrum runs from 323 to 330 cm⁻¹.", "The remaining notes are on the crystal's structure and ground state.", "Spin–orbit coupling narrows the gap in r²SCAN+rVV10 little, if at all. In our tests on such compounds of Pb, Bi or Po, that gap was typically 20 to 30% narrower than HSE06's, which may itself be too wide."]}, "run_times": {"this_property": ["Our DFT code, r²SCAN+rVV10 single point, 161 runs: from 17 s (20 atoms, 96 k-points) to 96 s (40 atoms, 48 k-points) on 16 vCPUs (AMD EPYC), summing to 2.5 h.", "Our DFT code, r²SCAN DFPT permittivity and Born charges with their ground state (20 atoms, 56 k-points, further k-points of its own for the field's response): 1.9 min on 16 vCPUs (AMD EPYC).", "phonopy, phonon spectrum and thermal properties from given force constants (20 atoms): 8 s on 4 vCPUs (Intel Xeon).", "phonopy, phonon density of states from given force constants (20 atoms): 3 s on 4 vCPUs (Intel Xeon).", "phonopy, phonon dispersion from given force constants (20 atoms): 2 s on 4 vCPUs (Intel Xeon).", "Together these used 40 vCPU-hours."]}}